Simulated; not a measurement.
{"formula": "VNi5In", "space_group": "P4/mmm", "property": "optical response and colour of a metal", "method": {"name": "r²SCAN", "program": "dft", "known_error": "In our tests on 21 metals, its reflectance near 633 nm missed the measured one by 4 percentage points in the median, but by 19 to 28 in copper, TiN and AuAl₂, and in an earlier test by 38 in VN."}, "notes": ["The spectrum is that of independent particles, without local fields or spin–orbit coupling. The free electrons' damping isn't calculated, but taken as 0.1 eV. The transitions between bands are smeared by 0.1 eV, and their lifetimes, which would smooth peaks and dips, are left out.", "A reflectance is a flat surface's at normal incidence, and the colour is that of its mirror reflection in daylight. They and ε are means over polarisations. The film is free-standing and has that mean ε, and the sunlight is AM1.5G. The sphere is far smaller than the wavelength, and a value for a range is a mean over photon energy. The dip is the lowest clear local minimum from 390 to 750 nm, and its place is only rough.", "The lowest plasmon is taken as the first energy at which ε₁ rises through zero with an ε₂ under 2, or under 5 if that zero is sharp. The strongest peak of energy loss can lie far higher. Over 8 eV ε₁ often grazes zero, so the plasmon can be many eV wide, and another zero could have counted. Its energy hasn't been tested against measurement."], "values": {"unscreened_plasma_energy_of_free_electrons_eV": 2.15, "least_unscreened_plasma_energy_over_polarisations_eV": 1.93, "polarisation_of_plasmon_and_onset": "along c", "lowest_plasmon_eV": 11.25, "interband_onset_eV": null, "reflectance_percent": {"450 nm": 67, "550 nm": 70, "633 nm": 69, "650 nm": 68}, "permittivity_at_633_nm": {"ε1": -9.3, "ε2": 45}, "dip_in_reflectance": {"wavelength_nm": 700, "reflectance_percent": 64}, "interband_ε2": {"0.5 eV": 29, "0.75 eV": 62, "1 eV": 71, "1.25 eV": 80, "1.5 eV": 55, "2 eV": 43, "3 eV": 14, "5 eV": 6.4}, "plasmonic_quality_−ε1/ε2_at_633_nm": 0.2, "colour_CIELAB": {"L*": 87, "a*": -1, "b*": 2, "C*": 3}, "sunlight_absorbed_by_an_opaque_piece_percent": 32, "daylight_through_a_10_nm_film_percent": 12, "width_of_hyperbolic_range_eV": 0.0, "absorption_of_a_small_sphere_in_water_um2_per_um3": {"400 to 700 nm": 11, "700 to 1350 nm": 2.4}, "mean_interband_ε2_from_800_to_2500_nm": 64}, "structure": {"cell": {"a": 3.517, "c": 7.326}, "sites": [["V", "1a", 0, 0, 0], ["Ni", "1c", 0.5, 0.5, 0], ["Ni", "4i", 0, 0.5, 0.2308], ["In", "1d", 0.5, 0.5, 0.5]], "relaxed_in": "r²SCAN", "starting_structure": "a calculated one from the Alexandria database"}, "ground_state": {"method": "r²SCAN", "program": "dft", "energy_above_hull_meV_per_atom": 99, "magnetic_order": "none"}, "notes_on_the_results": {"notes": ["The free electrons' plasma energy is 2.15 eV (1.9 across c and 2.5 along c). The plasmon is given for light polarised along c, where the crystal conducts best. That polarisation's ε₁ first rises through zero at 0.29 eV, but with an ε₂ of 44 that is too damped to count as a plasmon. The lowest zero that is sharp, or has little loss, is the plasmon at 11.25 eV.", "Up to 8 eV, the mean ε₂ of the transitions between bands has a local peak of 88 at 1.2 eV. For light polarised along c, the ε₂ of the transitions between bands is already over 1 at 0.3 eV, the lowest energy that is looked at, so no onset is given. A clear window, in which it stays under 1 just above the plasmon, is looked for only where the plasmon lies under 5 eV.", "The absorption of a small sphere of it in water has no strong, clear peak between 0.5 and 5 eV, but rises to 84 μm² per μm³ by 5 eV. The sphere's plasmon needs ε₁ near −3.5 and a small ε₂.", "From 1.26 eV to 1.42 eV, ε₁ is negative for one polarisation and positive for another, and that is the widest of several such stretches. But to count as hyperbolic it has to be larger in size than ε₂ in both, and no such range is 0.05 eV wide. Within that stretch it comes nearest at 1.30 eV, where ε is 7.4 + 62i across c and −12 + 98i along c."]}, "run_times": {"this_property": ["r²SCAN single point with independent-particle optics (7 atoms, 648 k-points, 324-point k-mesh for the optics, 119 bands, k·p interpolation between the k-points): 63 s on 4 vCPUs (AMD EPYC)."]}}